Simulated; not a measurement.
{"formula": "NaCeMnWO6", "space_group": "R3m", "property": "relaxed structure and formation energy", "method": {"name": "r²SCAN+U (U = 1 eV on Ce, 1.7 eV on Mn and 3 eV on W)", "program": "dft", "known_error": "On oxides and halides of Ce and uranium in our tests, it missed measured formation enthalpies by 0.04 eV per atom on average."}, "notes": ["A learned potential took the relaxation's first steps, and DFT finished it. No distortion of lower symmetry was looked for, except any that an order of spins or orbitals brings, so the crystal may be unstable against one.", "The values with spin–orbit coupling rest on a further run, with no atom moved and the spins started along c. All the others leave it out.", "The hull is built from a list of measured and predicted phases of these elements, in the same method. Most of those were relaxed by a learned potential and then loosely by DFT, which in a few left the potential's cell as it was.", "The energies of the metals with a U, and of O₂, F₂ and Cl₂, each have a shift that is fitted to measured formation enthalpies.", "A label such as O1 counts that element's sites, in the structure's order.", "The formation energy is relative to bcc Na, Ce's fitted energy, Mn's fitted energy, W's fitted energy and O₂'s fitted energy.", "Its gap is called direct or indirect in the zone of the magnetic cell, which is twice as large as the crystal's primitive cell and folds its bands.", "The formation energy isn't corrected for spin–orbit coupling.", "In our tests on oxides, the gap in r²SCAN with a U missed measured ones by 0.5 eV on average, and was about as often too wide as too narrow.", "r²SCAN+U can choose the wrong magnetic order, or give one to a crystal that really has none."], "caution": "Some of these results are doubtful; see the notes after them.", "structure": {"cell": {"a": 5.675, "c": 13.9}, "sites": [["Na", "3a", 0, 0, 0], ["Ce", "3a", 0, 0, 0.4932], ["Mn", "3a", 0, 0, 0.7652], ["W", "3a", 0, 0, 0.267], ["O", "9b", 0.1513, 0.8487, 0.3608], ["O", "9b", 0.1711, 0.8289, 0.865]], "relaxed_in": "r²SCAN+U (U = 1 eV on Ce, 1.7 eV on Mn and 3 eV on W)", "before_relaxation": {"source": "a calculated one from the Alexandria database", "space_group": "F-43m", "cell": {"a": 8.054}, "sites": [["Na", "4a", 0, 0, 0], ["Ce", "4b", 0.5, 0.5, 0.5], ["Mn", "4c", 0.25, 0.25, 0.25], ["W", "4d", 0.75, 0.75, 0.75], ["O", "24g", 0.5098, 0.25, 0.25]]}}, "values": {"formation_energy_eV_per_atom": -2.562, "energy_above_hull_meV_per_atom": 98, "band_gap_eV": 1.38, "gap_is_direct": false, "least_direct_gap_eV": 1.41, "density_g_per_cm3": 6.4, "volume_Å3_per_atom": 12.92, "magnetic_order": "antiferromagnetic", "kind_of_order_is_decided_in_this_method": true, "net_moment_μB_per_formula_unit": 0.0, "band_gap_with_spin_orbit_eV": 1.35, "dimensions_of_bonding": 3, "is_polar": true, "nearest_neighbours_Å": {"W–O": 1.86, "Mn–O": 2.04, "Ce–O": 2.37, "Na–O": 2.52}, "neighbours": {"Na": "12 O (3 at 2.52, 6 at 2.87 and 3 at 3.18 Å) [NaO₁₂ cuboctahedron]", "Ce": "12 O (3 at 2.37, 6 at 2.89 and 3 at 3.32 Å) and 1 W at 3.14 Å [CeO₁₂ cuboctahedron]", "Mn": "6 O (3 at 2.04 and 3 at 2.18 Å) [MnO₆ octahedron, angles 84 to 99°]", "W": "6 O (3 at 1.86 and 3 at 1.98 Å) [WO₆ octahedron, angles 81 to 96°]", "O1": "1 W at 1.98 Å, 1 Mn at 2.04 Å (W–O–Mn 168°), 2 Ce at 2.37 and 3.32 Å and 2 Na at 2.87 Å", "O2": "1 W at 1.86 Å, 1 Mn at 2.18 Å (W–O–Mn 171°), 2 Na at 2.52 and 3.18 Å and 2 Ce at 2.89 Å"}, "shortest_distances_of_other_pairs_Å": {"Na–Mn": 3.26, "Ce–Mn": 3.39, "Na–W": 3.4, "Na–Ce": 3.96, "Mn–W": 4.0}, "lowest_mixture_of_other_formulas": [{"formula": "Ce2WO6", "space_group": "P2_12_12_1", "share_of_atoms": 0.45, "formation_energy_eV_per_atom": -3.26, "structure_is_by_analogy": true}, {"formula": "Na2WO4", "space_group": "Fd-3m", "share_of_atoms": 0.35, "formation_energy_eV_per_atom": -2.284, "structure_is_from": "the Materials Project"}, {"formula": "MnO", "space_group": "Fm-3m", "share_of_atoms": 0.2, "formation_energy_eV_per_atom": -1.97, "structure_is_from": "the Materials Project"}], "energy_above_that_mixture_meV_per_atom": 98}, "notes_on_the_results": {"notes": ["The crystal's relaxation began in space group F-43m with 10 atoms in the primitive cell, and didn't keep that symmetry.", "Through its 12 O, Na shares faces with 6 Ce, 4 Mn and 4 W, and corners with 12 Na. Through its 12 O, Ce shares faces with 6 Na, 4 Mn and 4 W, and corners with 12 Ce. Through its 6 O, Mn shares faces with 4 Na and 4 Ce, and corners with 6 W. Through its 6 O, W shares faces with 4 Na and 4 Ce, and corners with 6 Mn.", "Another structure of this formula, one from the Materials Project in space group F-43m, lies 28 meV per atom above the crystal.", "In rougher runs, whose k-points may differ, another magnetic order lies only 0.1 meV per Ce or Mn atom above the one that is given, and has a gap in r²SCAN+U that is about 0.4 eV wider.", "Occupations of the f and d shells' natural orbitals, out of 1 for each spin, with U = 1 eV on Ce and 1.7 eV on Mn and 3 eV on W: Ce, majority 1.00, 0.04, 0.03, 0.02, 0.01 × 3 and minority 0.03, 0.02, 0.01 × 4, 0.00; Mn, majority 0.99 × 3, 0.97 × 2 and minority 0.10 × 2, 0.04 × 3; W, majority 0.41, 0.40, 0.36, 0.34 × 2 and minority 0.40, 0.39, 0.35, 0.33 × 2.", "The electrons with a U may settle in several states, and this is the lowest that a search found in this cell. The orbitals with a U have less symmetry than the starting structure, and the atoms were free to follow. An order of f orbitals can distort a crystal far more here than it really does. The moment on Ce is the spin alone, without the orbital moment, which opposes the spin and is usually larger."]}, "run_times": {"relaxation_and_ground_state": ["The learned potential PET-OMat, first guess at the structure, which DFT may not use (10 atoms): 9 s on 4 vCPUs (AMD EPYC).", "r²SCAN+U single point, 16 runs (spin-polarised): from 18 s (10 atoms, 4×4×4 k-mesh) to 2.1 min (10 atoms, 400 k-points) on 4 vCPUs (Intel Xeon), summing to 14 min.", "r²SCAN+U single point, 2 runs (20 atoms, 200 k-points, spin-polarised): 76 s to 2.3 min each on 16 vCPUs.", "r²SCAN+U search for the lowest filling of the orbitals, 3 runs (spin-polarised, light settings): from 40 s (20 atoms, 12 k-points) to 4.5 min (10 atoms, 3×3×3 k-mesh) on 4 vCPUs (Intel Xeon), summing to 7.4 min.", "r²SCAN+U relaxation, 2 runs (10 atoms, spin-polarised): 4.6 min (4×4×4 k-mesh, 10 steps) and 11 min (5×5×5 k-mesh, 20 steps) on 4 vCPUs (Intel Xeon).", "r²SCAN+U single point with band energies, 2 runs (20 atoms, 200 k-points, spin-polarised): 3.2 min (bands at 25 k-points) and 4.5 min (bands at 97 k-points) on 16 vCPUs (Intel Xeon).", "r²SCAN+U single point with band energies (20 atoms, 24 k-points, bands at 11 k-points, spin-polarised): 2.3 min on 4 vCPUs (Intel Xeon).", "r²SCAN+U+SOC single point with band energies (20 atoms, 24 k-points, bands at 11 k-points): 2.0 min on 16 vCPUs (Intel Xeon).", "Together these used 6.2 vCPU-hours."]}}